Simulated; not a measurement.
{"formula": "Ru2VSi", "space_group": "Fm-3m", "property": "relaxed structure and ground state", "method": {"name": "r²SCAN+rVV10", "program": "dft", "in_general": "The crystal is relaxed with density functional theory in a plane-wave PAW code, using r²SCAN+rVV10, with spin. That is r²SCAN, a meta-GGA functional, with the nonlocal rVV10 term for dispersion forces. DFT starts from a learned potential's guess (PET-MAD or PET-OMat) where that lies near the starting structure, and from the starting structure too where the guess goes far. A few collinear magnetic orders are tried wherever a moment survives, and the relaxation keeps the starting symmetry unless such an order lowers it. All this is at 0 K, for perfectly ordered crystals, without zero-point energy, spin–orbit coupling or a Hubbard U.", "caveats": ["In our tests, without rVV10, r²SCAN made most magnetic metals' net moments too large, a few by over half. A weak moment can be several times too large, and even a large one may not be real."]}, "notes": ["In our tests, without rVV10, r²SCAN made most magnetic metals' net moments too large, a few by over half. A weak moment can be several times too large, and even a large one may not be real."], "structure": {"cell": {"a": 5.884}, "sites": [["Ru", "8c", 0.25, 0.25, 0.25], ["V", "4a", 0, 0, 0], ["Si", "4b", 0.5, 0.5, 0.5]], "relaxed_in": "r²SCAN+rVV10", "starting_structure": "a calculated one from the Materials Project", "before_relaxation": {"space_group": "Fm-3m", "cell": {"a": 5.907}, "sites": [["Ru", "8c", 0.25, 0.25, 0.25], ["V", "4a", 0, 0, 0], ["Si", "4b", 0.5, 0.5, 0.5]]}}, "values": {"volume_Å3_per_atom": 12.73, "density_g_per_cm3": 9.17, "formation_energy_eV_per_atom": -0.649, "cohesive_energy_eV_per_atom": 6.43, "band_gap_eV": 0.0, "magnetic_order": "antiferromagnetic", "net_spin_moment_μB_per_formula_unit": 0.0, "largest_atomic_spin_moment_μB": 0.93}, "notes_on_the_results": {"notes": ["Relaxed Ru₂VSi: space group Fm-3m, 4 atoms in the primitive cell, 12.73 Å³ per atom, 9.17 g/cm³", "Neighbours: Ru has 4 V at 2.55 Å, 4 Si at 2.55 Å and 6 Ru at 2.94 Å. V has 8 Ru at 2.55 Å and 6 Si at 2.94 Å. Si has 8 Ru at 2.55 Å and 6 V at 2.94 Å.", "Formation energy: −0.649 eV per atom, from hcp Ru (space group P6_3/mmc), bcc V (space group Im-3m) and Si (space group Fd-3m).", "Cohesive energy: 6.43 eV per atom, from free atoms. The elements' own are Ru 6.69, V 4.93, Si 4.82. The calculated values leave out spin–orbit coupling, which lowers the cohesive energy of this crystal by 0.11 eV per atom, to 6.32. That estimate has only the changes in the elements' own cohesive energies.", "Magnetism: undecided, since the lowest states are too close to rank with confidence. One has a net moment of 1.0 μB per formula unit, and the results here are for another, which is antiferromagnetic, with no net moment. Spins are opposed in 2/3 of the V–V pairs at 4.16 Å and in none at 5.88 Å. The spins form alternating (100) layers, 2.9 Å apart. The moments within atomic spheres, whose radii are about 0.4 of each atom's shortest bond and so grow with it, are V ±0.93 μB.", "This is the lowest state found from six collinear starts. On the structure relaxed from parallel spins, rougher runs with fewer k-points give the states these energies in meV per V, by the share of V–V pairs that are opposed: this order (2/3 at 4.16 Å and none at 5.89 Å), −2.8; parallel, 0; 2/3 at 4.16 Å and 1/3 at 5.89 Å, +11.5; 1/4 at 4.16 Å and half at 5.89 Å, +11.7. With each relaxed and with the full k-points, this state lies 3.7 meV per V below parallel spins. The list leaves out further states, from +22 up.", "Band gap (r²SCAN+rVV10): none, so it is a metal. The density of states at the Fermi level, averaged over about 0.1 eV, is 0.51 per eV per atom."]}, "run_times": {"this_calculation": ["The learned potential PET-OMat, first guess at the structure, which DFT may not use (4 atoms): 7 s on 4 vCPUs (Intel Xeon).", "r²SCAN+rVV10 single point, 8 runs: from 6 s (4 atoms, 6×6×6 k-mesh, spin-polarised) to 31 s (8 atoms, 432 k-points, spin-polarised, light settings) on 4 vCPUs, summing to 1.7 min.", "r²SCAN+rVV10 single point, 3 runs (spin-polarised): from 10 s (8 atoms, 2,048 k-points) to 31 s (16 atoms, 216 k-points, light settings) on 16 vCPUs, summing to 56 s.", "r²SCAN+rVV10 relaxation (4 atoms, 9×9×9 k-mesh, spin-polarised, 5 steps): 20 s on 4 vCPUs (Intel Xeon).", "r²SCAN+rVV10 relaxation, 2 runs (spin-polarised): 5 s (4 atoms, 16×16×16 k-mesh, 2 steps) and 14 s (8 atoms, 2,048 k-points, 4 steps) on 16 vCPUs (AMD EPYC).", "r²SCAN+rVV10 single point with band energies (8 atoms, 2,048 k-points, bands at 207 k-points, spin-polarised): 15 s on 16 vCPUs (AMD EPYC).", "Together these used 32 vCPU-minutes."]}}